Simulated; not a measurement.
{"formula": "LiSm2IrO6", "space_group": "P2_1/c", "property": "infrared spectrum", "method": {"name": "r²SCAN, from the harmonic vibrations at Γ and the Born charges, with those charges from Berry phases, and with the electronic permittivity in HSE06", "program": "our DFT code", "known_error": "In our tests of r²SCAN on 200 measured infrared and Raman lines of 41 crystals, half of the frequencies were within 1.6% and nine in ten within 7%, soft ones worst, but no intensity was compared with a measurement; none of those tests used our PAW files with 4f in the core or was on a magnet."}, "notes": ["In our tests HSE06's electronic permittivity was 5% below the measured one in MnO, and 7 to 25% below PBEsol+U's in four oxides.", "By symmetry, the optical modes are 12Ag + 12Bg, seen in Raman spectra alone; and 17Au + 16Bu, seen in infrared spectra alone.", "Only a few kinds of bond are examined in naming a mode's motion, so it may also stretch others.", "The magnetic order has less symmetry than the atoms, and the modes are averaged over its domains, so any splitting that it causes is left out.", "The lines are at their harmonic, transverse frequencies. Stability away from Γ wasn't calculated. Intensities are areas, averaged over directions and for a mole of the formula as it's written. A relative one has the largest as 100, and is null where symmetry forbids the line. Brackets give the direction of the field that is absorbed. Only the main shares of the kinetic energy are given.", "The values leave out spin–orbit coupling.", "The remaining notes are on the crystal's structure and ground state.", "Sm is calculated as trivalent, with its 4f electrons held in the core, so their moment and levels are left out. Its PAW file is pslibrary's, regenerated with an added f projector that was set by agreement with VASP.", "Sm's empty 4f level may really lie below the conduction band, and narrow the gap.", "The ground state's values with spin–orbit coupling are our DFT code's without it, plus the changes that VASP finds in r²SCAN, since our DFT code can't add it with our PAW files that hold 4f electrons in the core.", "The magnetic orders were compared without spin–orbit coupling, which is strong on Ir, and can change which is lowest.", "r²SCAN can choose the wrong magnetic order, or give one to a crystal that really has none."], "caution": "Some of these results are doubtful; see the notes after them.", "values": {"infrared_active_lines": 33, "strongest_line_cm-1": 564, "its_intensity_km_per_mol": 753, "total_intensity_km_per_mol": 8844, "highest_polar_longitudinal_frequency_cm-1": 711, "lines": [{"frequency_cm-1": 76, "symmetry": "Au (∥ b)", "relative_intensity": 0, "raman_active": false, "kinetic_energy": "Sm 55%, Ir 33%"}, {"frequency_cm-1": 97, "symmetry": "Bg", "relative_intensity": null, "raman_active": true, "kinetic_energy": "Sm 96%"}, {"frequency_cm-1": 98, "symmetry": "Au (∥ b)", "relative_intensity": 0, "raman_active": false, "kinetic_energy": "Sm 85%"}, {"frequency_cm-1": 104, "symmetry": "Ag", "relative_intensity": null, "raman_active": true, "kinetic_energy": "Sm 95%"}, {"frequency_cm-1": 106, "symmetry": "Bu (⊥ b)", "relative_intensity": 2, "raman_active": false, "kinetic_energy": "Ir 49%, Sm 41%"}, {"frequency_cm-1": 130, "symmetry": "Ag", "relative_intensity": null, "raman_active": true, "kinetic_energy": "Sm 97%"}, {"frequency_cm-1": 137, "symmetry": "Bu (⊥ b)", "relative_intensity": 47, "raman_active": false, "kinetic_energy": "Sm 46%, Ir 42%"}, {"frequency_cm-1": 138, "symmetry": "Ag", "relative_intensity": null, "raman_active": true, "kinetic_energy": "Sm 92%"}, {"frequency_cm-1": 142, "symmetry": "Au (∥ b)", "relative_intensity": 6, "raman_active": false, "kinetic_energy": "Ir 58%, Sm 27%", "motion": "shifts IrO₆ groups"}, {"frequency_cm-1": 144, "symmetry": "Bg", "relative_intensity": null, "raman_active": true, "kinetic_energy": "Sm 90%"}, {"frequency_cm-1": 156, "symmetry": "Bu (⊥ b)", "relative_intensity": 20, "raman_active": false, "kinetic_energy": "Ir 45%, Sm 44%"}, {"frequency_cm-1": 158, "symmetry": "Au (∥ b)", "relative_intensity": 10, "raman_active": false, "kinetic_energy": "Ir 70%, O 16%", "motion": "shifts IrO₆ groups"}, {"frequency_cm-1": 160, "symmetry": "Bg", "relative_intensity": null, "raman_active": true, "kinetic_energy": "Sm 93%"}, {"frequency_cm-1": 168, "symmetry": "Bu (⊥ b)", "relative_intensity": 20, "raman_active": false, "kinetic_energy": "Sm 56%, Ir 24%, O 19%"}, {"frequency_cm-1": 177, "symmetry": "Au (∥ b)", "relative_intensity": 22, "raman_active": false, "kinetic_energy": "Sm 55%, Ir 36%"}, {"frequency_cm-1": 241, "symmetry": "Bg", "relative_intensity": null, "raman_active": true, "kinetic_energy": "O 95%", "motion": "turns IrO₆ groups"}, {"frequency_cm-1": 247, "symmetry": "Ag", "relative_intensity": null, "raman_active": true, "kinetic_energy": "O 90%", "motion": "turns IrO₆ groups"}, {"frequency_cm-1": 256, "symmetry": "Au (∥ b)", "relative_intensity": 64, "raman_active": false, "kinetic_energy": "Li 79%, O 18%"}, {"frequency_cm-1": 267, "symmetry": "Bu (⊥ b)", "relative_intensity": 25, "raman_active": false, "kinetic_energy": "Li 91%"}, {"frequency_cm-1": 271, "symmetry": "Bg", "relative_intensity": null, "raman_active": true, "kinetic_energy": "O 95%", "motion": "turns IrO₆ groups"}, {"frequency_cm-1": 274, "symmetry": "Ag", "relative_intensity": null, "raman_active": true, "kinetic_energy": "O 98%", "motion": "turns IrO₆ groups"}, {"frequency_cm-1": 296, "symmetry": "Au (∥ b)", "relative_intensity": 9, "raman_active": false, "kinetic_energy": "O 81%, Li 16%", "motion": "bends IrO₆ groups"}, {"frequency_cm-1": 298, "symmetry": "Ag", "relative_intensity": null, "raman_active": true, "kinetic_energy": "O 100%", "motion": "turns IrO₆ groups"}, {"frequency_cm-1": 301, "symmetry": "Bg", "relative_intensity": null, "raman_active": true, "kinetic_energy": "O 97%", "motion": "turns IrO₆ groups"}, {"frequency_cm-1": 310, "symmetry": "Bu (⊥ b)", "relative_intensity": 47, "raman_active": false, "kinetic_energy": "O 88%", "motion": "bends IrO₆ groups"}, {"frequency_cm-1": 316, "symmetry": "Au (∥ b)", "relative_intensity": 1, "raman_active": false, "kinetic_energy": "Li 49%, O 44%"}, {"frequency_cm-1": 321, "symmetry": "Bu (⊥ b)", "relative_intensity": 59, "raman_active": false, "kinetic_energy": "Li 54%, O 37%"}, {"frequency_cm-1": 338, "symmetry": "Bu (⊥ b)", "relative_intensity": 46, "raman_active": false, "kinetic_energy": "O 56%, Li 32%", "motion": "bends IrO₆ groups"}, {"frequency_cm-1": 339, "symmetry": "Au (∥ b)", "relative_intensity": 40, "raman_active": false, "kinetic_energy": "O 89%", "motion": "bends IrO₆ groups"}, {"frequency_cm-1": 354, "symmetry": "Au (∥ b)", "relative_intensity": 28, "raman_active": false, "kinetic_energy": "O 59%, Li 33%", "motion": "bends IrO₆ groups"}, {"frequency_cm-1": 354, "symmetry": "Bu (⊥ b)", "relative_intensity": 66, "raman_active": false, "kinetic_energy": "O 86%", "motion": "bends IrO₆ groups"}, {"frequency_cm-1": 363, "symmetry": "Au (∥ b)", "relative_intensity": 11, "raman_active": false, "kinetic_energy": "O 83%", "motion": "bends IrO₆ groups"}, {"frequency_cm-1": 368, "symmetry": "Ag", "relative_intensity": null, "raman_active": true, "kinetic_energy": "O 98%", "motion": "bends IrO₆ groups"}, {"frequency_cm-1": 373, "symmetry": "Bu (⊥ b)", "relative_intensity": 45, "raman_active": false, "kinetic_energy": "O 87%", "motion": "bends IrO₆ groups"}, {"frequency_cm-1": 374, "symmetry": "Bg", "relative_intensity": null, "raman_active": true, "kinetic_energy": "O 97%", "motion": "bends IrO₆ groups"}, {"frequency_cm-1": 399, "symmetry": "Ag", "relative_intensity": null, "raman_active": true, "kinetic_energy": "O 98%", "motion": "bends IrO₆ groups"}, {"frequency_cm-1": 403, "symmetry": "Au (∥ b)", "relative_intensity": 86, "raman_active": false, "kinetic_energy": "Li 58%, O 41%"}, {"frequency_cm-1": 409, "symmetry": "Bu (⊥ b)", "relative_intensity": 55, "raman_active": false, "kinetic_energy": "O 62%, Li 30%", "motion": "bends IrO₆ groups"}, {"frequency_cm-1": 430, "symmetry": "Ag", "relative_intensity": null, "raman_active": true, "kinetic_energy": "O 99%", "motion": "bends IrO₆ groups"}, {"frequency_cm-1": 433, "symmetry": "Bg", "relative_intensity": null, "raman_active": true, "kinetic_energy": "O 98%", "motion": "bends IrO₆ groups"}, {"frequency_cm-1": 438, "symmetry": "Bu (⊥ b)", "relative_intensity": 82, "raman_active": false, "kinetic_energy": "Li 61%, O 36%"}, {"frequency_cm-1": 450, "symmetry": "Au (∥ b)", "relative_intensity": 4, "raman_active": false, "kinetic_energy": "O 62%, Li 37%"}, {"frequency_cm-1": 452, "symmetry": "Au (∥ b)", "relative_intensity": 45, "raman_active": false, "kinetic_energy": "O 97%", "motion": "bends IrO₆ groups"}, {"frequency_cm-1": 466, "symmetry": "Bg", "relative_intensity": null, "raman_active": true, "kinetic_energy": "O 99%", "motion": "bends IrO₆ groups"}, {"frequency_cm-1": 490, "symmetry": "Bu (⊥ b)", "relative_intensity": 1, "raman_active": false, "kinetic_energy": "O 98%", "motion": "bends IrO₆ groups"}, {"frequency_cm-1": 533, "symmetry": "Ag", "relative_intensity": null, "raman_active": true, "kinetic_energy": "O 100%", "motion": "stretches Ir–O antisymmetrically"}, {"frequency_cm-1": 556, "symmetry": "Bg", "relative_intensity": null, "raman_active": true, "kinetic_energy": "O 100%", "motion": "stretches Ir–O"}, {"frequency_cm-1": 563, "symmetry": "Au (∥ b)", "relative_intensity": 36, "raman_active": false, "kinetic_energy": "O 87%", "motion": "stretches Ir–O antisymmetrically"}, {"frequency_cm-1": 564, "symmetry": "Bu (⊥ b)", "relative_intensity": 100, "raman_active": false, "kinetic_energy": "O 88%", "motion": "stretches Ir–O antisymmetrically"}, {"frequency_cm-1": 567, "symmetry": "Bu (⊥ b)", "relative_intensity": 75, "raman_active": false, "kinetic_energy": "O 88%", "motion": "stretches Ir–O antisymmetrically"}, {"frequency_cm-1": 575, "symmetry": "Ag", "relative_intensity": null, "raman_active": true, "kinetic_energy": "O 100%", "motion": "stretches Ir–O antisymmetrically"}, {"frequency_cm-1": 590, "symmetry": "Au (∥ b)", "relative_intensity": 30, "raman_active": false, "kinetic_energy": "O 88%", "motion": "stretches Ir–O antisymmetrically"}, {"frequency_cm-1": 594, "symmetry": "Bu (⊥ b)", "relative_intensity": 38, "raman_active": false, "kinetic_energy": "O 88%", "motion": "stretches Ir–O antisymmetrically"}, {"frequency_cm-1": 614, "symmetry": "Bg", "relative_intensity": null, "raman_active": true, "kinetic_energy": "O 100%", "motion": "stretches Ir–O"}, {"frequency_cm-1": 623, "symmetry": "Au (∥ b)", "relative_intensity": 53, "raman_active": false, "kinetic_energy": "O 85%", "motion": "stretches Ir–O antisymmetrically"}, {"frequency_cm-1": 645, "symmetry": "Bg", "relative_intensity": null, "raman_active": true, "kinetic_energy": "O 100%", "motion": "stretches Ir–O"}, {"frequency_cm-1": 687, "symmetry": "Ag", "relative_intensity": null, "raman_active": true, "kinetic_energy": "O 100%", "motion": "stretches Ir–O symmetrically"}]}, "structure": {"cell": {"a": 5.336, "b": 5.72, "c": 9.215, "beta": 123.4}, "sites": [["Li", "2a", 0, 0, 0], ["Sm", "4e", 0.2269, 0.0755, 0.7453], ["Ir", "2d", 0.5, 0, 0.5], ["O", "4e", 0.1437, 0.1869, 0.4481], ["O", "4e", 0.2755, 0.7132, 0.4477], ["O", "4e", 0.3517, 0.032, 0.2503]], "relaxed_in": "r²SCAN", "starting_structure": "a measured one from the Crystallography Open Database"}, "ground_state": {"method": "r²SCAN", "program": "our DFT code", "energy_above_hull_meV_per_atom": 0, "magnetic_order_without_4f_moments": "antiferromagnetic"}, "notes_on_the_results": {"notes": ["The second strongest line, at 403 cm⁻¹, is 86% as strong as the strongest, so a small error could make them change places.", "The Born charges, as means over directions and each element's atoms, are 1.49 for Li, 4.06 for Sm, 4.66 for Ir and −2.38 for O. A line's dipole needn't follow from the mean Born charges, since their principal values run from 3.28 to 6.61 for Ir and from −3.96 to −1.51 for O.", "The remaining notes are on the crystal's structure and ground state.", "The ground state's band edges weren't searched for again with spin–orbit coupling, so its gap with that may be too wide.", "Without a U, the gap in r²SCAN of a compound with moments on an open d shell can be several times too narrow.", "By the formula's charges, its Ir has four 5d electrons, and in an octahedron spin–orbit coupling usually leaves such an ion with no moment (J = 0). So the real crystal may well have no moments on Ir, and no order of them. In our tests K₂OsBr₆ and Ba₂YIrO₆ kept their moments even with the coupling, though both are really non-magnetic (Warzanowski et al., doi:10.1103/PhysRevB.108.125120, 2023; and Hammerath et al., arXiv:1707.06027, 2017)."]}, "run_times": {"this_property": ["Our DFT code, r²SCAN finite-difference Γ-point phonons with their ground state (40 atoms, 84 k-points, spin-polarised): 4.7 h on 16 vCPUs (AMD EPYC).", "Our DFT code, r²SCAN single point with Berry-phase polarisation, 61 runs (40 atoms, 140 k-points, spin-polarised): 57 s to 3.2 min each on 16 vCPUs (AMD EPYC), summing to 2.6 h.", "Our DFT code, HSE06 single point (40 atoms, 16 k-points, spin-polarised): 18 min on 16 vCPUs (AMD EPYC).", "Our DFT code, HSE06 DFPT permittivity and Born charges with their ground state (40 atoms, 16 k-points, spin-polarised): 75 min on 32 vCPUs (AMD EPYC).", "Together these used 163 vCPU-hours."]}}